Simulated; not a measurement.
{"formula": "EuTe", "space_group": "Fm-3m", "property": "sound speeds, the Debye temperature, and rough estimates of the thermal conductivity", "method": {"name": "Christoffel's equation for sound, starting from the crystal as relaxed in r²SCAN+D4", "program": "dft", "run_in": "r²SCAN+D4", "by_quantity": ["Debye temperature, longitudinal speed of sound, transverse speed of sound: r²SCAN+D4, from the elastic constants"], "in_general": "The elastic constants, from strained cells in the ground state's own method, give the speeds and the Debye temperature. Cahill's model gives the conductivity of a glass, and Slack's formula a rough one for the crystal, with no scattering calculated and the anharmonicity guessed from Poisson's ratio. In our test on 51 measured crystals, with r²SCAN's elastic constants, Slack's was typically off by a factor of 2.6, either way. The ground state's own program gives the stresses. Our own scripts fit the elastic constants to them, and apply the published formulas.", "caveats": ["The ground state's runs didn't search the filling of the open d or f shell, so a state of lower energy, perhaps with a gap, may have been missed."]}, "structure": {"cell": {"a": 6.532}, "sites": [["Eu", "4a", 0, 0, 0], ["Te", "4b", 0.5, 0.5, 0.5]], "relaxed_in": "r²SCAN+D4", "starting_structure": "a measured one from the Crystallography Open Database"}, "values": {"longitudinal_sound_speed_of_a_polycrystal_in_km/s": 3.26, "shear_sound_speed_of_a_polycrystal_in_km/s": 1.98, "Debye_mean_of_the_sound_speeds_in_km/s": 2.13, "highest_sound_speed_in_any_direction_in_km/s": 3.84, "lowest_sound_speed_in_any_direction_in_km/s": 1.61, "acoustic_impedance_of_a_polycrystal_in_MRayl": 21.8, "Debye_temperature_from_the_elastic_constants_in_K": 194, "least_lattice_thermal_conductivity_at_300_K_by_Cahill's_model_in_W/(m_K)": 0.37, "lattice_thermal_conductivity_at_300_K_by_Slack's_formula_in_W/(m_K)": null}, "notes_on_the_results": {"notes": ["Sound, from the elastic constants by the DFT code's r²SCAN+D4: in a polycrystal 3.26 km/s lengthwise and 1.98 in shear, from a bulk modulus of 36.3 GPa, a shear modulus of 26.0 GPa and a density of 6.66 g/cm³. Its acoustic impedance is 21.8 MRayl.", "The three waves' speeds in km/s are 3.84, 1.61 and 1.61 along a. Over all directions they range from 1.61 to 3.84.", "Debye temperature: 194 K, from a mean speed of 2.13 km/s, which is over the single crystal's directions and weights the slowest waves most.", "Cahill's model gives 0.37 W/(m K) at 300 K for the conductivity that its lattice would have as a glass, which is roughly the least that it could have.", "In r²SCAN+D4 it is a metal, whose electrons carry and scatter heat, so Slack's estimate is left out.", "A scan of these strained cells with the program dftd4 found no sharp step in D4."]}, "run_times": {"this_calculation": ["r²SCAN+D4 relaxation in a fixed cell for the elastic constants, 3 runs (2 atoms, 18×18×18 k-mesh, spin-polarised, 1 step): 16 s to 2.9 min each on 16 vCPUs (Intel Xeon), summing to 4.7 min.", "dftd4, D4 dispersion coefficients under strain (2 atoms): 1 s on 4 vCPUs (AMD EPYC).", "Together these used 76 vCPU-minutes."]}}